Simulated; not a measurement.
{"formula": "AgC4N3", "space_group": "Ima2", "property": "orbital make-up of the electronic states", "method": {"name": "r²SCAN+rVV10, with Löwdin's projections of the states", "program": "our DFT code", "known_error": "In our tests on 61 crystals, our DFT code and VASP agreed within 0.05 eV on a centre and 1 point on a share nine times in ten, but another choice of orbitals often changes a share by 10 to 60% of itself, and typically moves a centre by 0.1 eV, or by 0.3 for an early metal's d and 0.7 for a metal's p."}, "notes": ["Our DFT code projects the states on free atoms' orbitals, made orthogonal by Löwdin's method, and our own script averages over energy, so counts and shares are approximate.", "A shell's centre is the mean energy of the middle 80% of its filled states, over all its element's atoms, and its marks are the means around their 10% and 90% points. Its count includes its share of the bonds, so a formally empty shell has one too.", "Energies are from the valence-band top, and states are counted down to −12 eV. A shell may have gaps between its marks, so its centre is a mean and needn't be a level. Weight in a distant band can pull a mark far out, and the centre too.", "The shares of the highest filled and the lowest empty state are means over any states that are degenerate with them. Those within 0.3 eV can differ, since a flatter band nearby can outweigh that state.", "The rest of the states lies in shells that aren't named, such as most elements' outer s, or in no orbital, as between the atoms. Most metals' empty p shells aren't projected on, so their neighbours' counts and shares take in part of that weight.", "The remaining notes are on the crystal's structure and ground state.", "The gap in r²SCAN+rVV10 is typically 20 to 30% too narrow, by our tests."], "caution": "Some of these results are doubtful; see the notes after them.", "values": {"filled_shells": {"Ag 4d": {"electrons_per_atom": 9.8, "centre_eV": -1.81, "lower_mark_eV": -4.4, "upper_mark_eV": -0.8}, "C 2p": {"electrons_per_atom": 2.5, "centre_eV": -5.85, "lower_mark_eV": -10.4, "upper_mark_eV": -1.8}, "N 2p": {"electrons_per_atom": 3.6, "centre_eV": -4.41, "lower_mark_eV": -6.3, "upper_mark_eV": -1.3}}, "shares_within_0.3_eV_of_the_valence_band_top_percent": {"N 2p": 43, "C 2p": 31, "Ag 4d": 23, "the rest": 3}, "shares_within_0.3_eV_of_the_conduction_band_bottom_percent": {"C 2p": 41, "N 2p": 41, "Ag 4d": 1, "the rest": 17}, "shares_of_the_highest_filled_state_percent": {"N 2p": 45, "C 2p": 34, "Ag 4d": 19, "the rest": 2}, "shares_of_the_lowest_empty_state_percent": {"C 2p": 41, "N 2p": 37, "Ag 4d": 1, "the rest": 20}}, "structure": {"cell": {"a": 7.871, "b": 9.46, "c": 6.376}, "sites": [["Ag", "4b", 0.25, 0.1395, 0], ["C", "4b", 0.25, 0.5525, 0.0733], ["C", "4b", 0.25, 0.6247, 0.8824], ["C", "8c", 0.0955, 0.6599, 0.7889], ["N", "4b", 0.25, 0.0054, 0.7336], ["N", "8c", 0.0355, 0.1893, 0.2169]], "relaxed_in": "r²SCAN+rVV10", "starting_structure": "a measured one from the Crystallography Open Database"}, "ground_state": {"method": "r²SCAN+rVV10", "program": "our DFT code", "energy_above_hull_meV_per_atom": 525, "magnetic_order": "none"}, "notes_on_the_results": {"notes": ["What a shell has below the lowest energy that is counted, as in the 2s bands of N, O and F, is left out, so its count can be short. That limit may run through a band here, so the marks and centres of C 2p may depend on it."]}, "run_times": {"this_property": ["Our DFT code, r²SCAN+rVV10 single point with density of states (16 atoms, 5×5×5 k-mesh, 11×11×11 k-mesh for the density of states): 38 s on 16 vCPUs (AMD EPYC)."]}}